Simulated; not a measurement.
{"case": "B in place of Si at the interface of SiO₂ on Si(111), abrupt model", "method": "The results below are calculated by density functional theory, and not measured. Each follows the name of its functional. The learned potential PET-MAD relaxed 273 starting structures. From its lowest and displacements of the best, r²SCAN in our DFT code (PAW, 500 eV, Gaussian smearing of 0.1 eV) relaxed 29 to 0.02 eV/Å on a shifted 3×3 k-mesh, and gave the listed sites' values on 6×6. The slab has a dipole correction. Its two ends are held, at the distance that PET-MAD's relaxation or else the clean cell gave, unless r²SCAN's stress across it was over 0.3 GPa and so reset that. HSE06, also in our DFT code, ran on the whole cell at r²SCAN's structures. Its value is its difference from r²SCAN on 3×3, added to r²SCAN's. Taking that on 2×2 instead moves the energies and shifts that are given by up to 0.04 eV. For the lower density, only each region's lowest site, and any undistorted rival of a distorted one, were relaxed again by r²SCAN in a wider cell, with spin where they had it and values on 3×3. The meshes leave a change of under about 0.03 eV between the densities unresolved. A site has spin only where a moment is given. Nothing has spin–orbit coupling.", "check_against_measurements": "This method failed its check against measurements: at Si/SiO₂, r²SCAN missed six segregation energies from silicon's interior by 0.46 eV (root mean square), binding all five donors and acceptors 0.4 to 0.5 eV too weakly, and HSE06 did no better. Four energies that involve the oxide's interior put the dopant 2.5 to 4.6 eV too high there, and five potential steps missed measured changes in the band offset, mostly at unknown densities of dopant, by 1.06 eV, against 0.64 eV for guessing no change. No measurement tested the offsets themselves, which site is lowest, or any interface but SiO₂ on Si and on SiC.", "numerical_checks": "In 13 cases at insulators, r²SCAN single points in VASP came within 0.06 eV of our DFT code's for one segregation energy each and any shift, and a finer k-mesh moved those by up to 0.03 eV. A longer search found one lower site for that energy, of N by 0.18 eV, and a form of Se in Si that only a dense sheet can take.", "limits": "This is one ordered interface at 0 K, with one dopant atom in each cell. It has no steps, dislocations, vacancies, clusters or second phases, which can dominate a real sample, and nothing tests whether so much of the dopant would dissolve.", "interface": "Calculated figures here are r²SCAN's, unless another method is named. The slab has 30 Å of Si(111), at r²SCAN's lattice constant (a = 5.444 Å), under 14 Å of SiO₂. The oxide is one small network of SiO₄ tetrahedra, of about 2.4 g/cm³ on average, which stands in for the glass but repeats with the cell. The middle of its widest cage is about 2.8 Å from the nearest atom. No bond dangles, and hydrogen closes both outer faces. The cell has four Si atoms that bond both to O and to the semiconductor, with which they are counted. They lie in one plane, and each has one O neighbour. It is from 256 networks that were annealed by switching bonds under a model of springs. Of the denser ones with this bonding, the learned potential PET-MAD picked and annealed four of low energy, and r²SCAN's energies chose among those. A real interface has many local structures, and this is only one. It was relaxed in r²SCAN with its top free, and its outer atoms at both ends are held from then on. Two dozen coolings of 3 ps with PET-MAD, which began at 700 to 1900 K, reached no lower structure (by more than 0.015 eV, once r²SCAN had relaxed the nearest).", "definitions": "The segregation energy is that of the cell with B on the lowest site found at the interface, less that with it on the lowest found in one side's interior, both in place of Si. It is negative where the dopant prefers the interface, which reaches from about 4.3 Å under the boundary to 2.9 Å over it. The boundary is the height at which Si, below, meets SiO₂. The energies in sites count from that lowest site at the interface. Every cell is neutral and has one dopant, so in an interior too the dopants form a sheet. Its carriers can pass to the other side, 1 to 2 nm away, so that reference isn't a bulk crystal's at a set Fermi level. The shift, or potential step, is the rise that the dopant gives to the bands of SiO₂ against those of Si, from the electrostatic potential at each side's deep atoms. B was also tried in place of O or as an interstitial, with DFT only where the potential put that near the lowest. Sites that replace different atoms are compared at the chemical potentials that the crystals Si and SiO₂ set, which is the oxygen-poor limit, with silica or germania in the quartz form.", "warnings": ["Some of these results are doubtful; see the notes after them."], "dopant_density_in_1e14_per_cm2": 1.95, "segregation_energy_eV": {"from the interior of Si": {"r2SCAN": -0.43, "HSE06": -0.42}, "from the interior of SiO₂": {"r2SCAN": null, "HSE06": null}}, "potential_step_eV": {"r2SCAN": 0.35, "HSE06": 0.31}, "lowest_site_at_the_interface": {"relaxed_in": "r2SCAN", "place": "the second atomic layer of Si", "sort": "in place of Si", "height_over_the_boundary_A": -1.7, "neighbours": "4 Si at 2.03 to 2.10 Å", "replaces_atom": 5}, "partition_energy_eV": {"inside SiO₂ less inside Si": {"r2SCAN": null, "HSE06": null}}, "at_a_lower_density_in_r2SCAN": {"dopant_density_in_1e14_per_cm2": 0.49, "segregation_energy_eV": {"from the interior of Si": -0.4, "from the interior of SiO₂": null}, "potential_step_eV": 0.15, "neighbours_at_the_interface": "4 Si at 2.04 to 2.07 Å"}, "sites": [{"relaxed_in": "r2SCAN", "place": "the interior of Si", "sort": "in place of Si", "height_over_the_boundary_A": -14.2, "neighbours": "4 Si at 2.07 to 2.12 Å", "replaces_atom": 37, "counts_as_the_interface": false, "energy_eV": {"r2SCAN": 0.43, "HSE06": 0.42}}, {"relaxed_in": "r2SCAN", "place": "the sixth atomic layer of Si", "sort": "in place of Si", "height_over_the_boundary_A": -7.9, "neighbours": "4 Si at 2.06 to 2.12 Å", "replaces_atom": 21, "counts_as_the_interface": false, "energy_eV": {"r2SCAN": 0.38}}, {"relaxed_in": "r2SCAN", "place": "the third atomic layer of Si", "sort": "in place of Si", "height_over_the_boundary_A": -4.0, "neighbours": "4 Si at 2.02 to 2.12 Å", "replaces_atom": 9, "counts_as_the_interface": true, "energy_eV": {"r2SCAN": 0.23}, "potential_step_eV": {"r2SCAN": 0.14}}, {"relaxed_in": "r2SCAN", "place": "the second atomic layer of Si", "sort": "in place of Si", "height_over_the_boundary_A": -1.7, "neighbours": "4 Si at 2.03 to 2.10 Å", "replaces_atom": 5, "counts_as_the_interface": true, "energy_eV": {"r2SCAN": 0.0, "HSE06": 0.0}, "potential_step_eV": {"r2SCAN": 0.35, "HSE06": 0.31}}, {"relaxed_in": "r2SCAN", "place": "the second atomic layer of Si", "sort": "in place of Si", "height_over_the_boundary_A": -1.6, "neighbours": "4 Si at 2.04 to 2.11 Å", "replaces_atom": 8, "counts_as_the_interface": true, "energy_eV": {"r2SCAN": 0.11, "HSE06": 0.12}, "potential_step_eV": {"r2SCAN": 0.27, "HSE06": 0.24}}, {"relaxed_in": "r2SCAN", "place": "the second atomic layer of Si", "sort": "in place of Si", "height_over_the_boundary_A": -1.6, "neighbours": "4 Si at 2.05 to 2.12 Å", "replaces_atom": 6, "counts_as_the_interface": true, "energy_eV": {"r2SCAN": 0.25}, "potential_step_eV": {"r2SCAN": 0.41}}, {"relaxed_in": "r2SCAN", "place": "the first atomic layer of Si", "sort": "in place of Si", "height_over_the_boundary_A": -0.7, "neighbours": "1 O at 1.39 Å and 3 Si at 2.17 to 2.21 Å", "replaces_atom": 1, "counts_as_the_interface": true, "energy_eV": {"r2SCAN": 0.82}, "potential_step_eV": {"r2SCAN": 0.25}}, {"relaxed_in": "r2SCAN", "place": "the interior of SiO₂", "sort": "as an interstitial", "height_over_the_boundary_A": 5.5, "neighbours": "1 O at 1.31 Å and 1 Si at 1.95 Å", "largest_move_of_another_atom_A": 1.1, "moment_muB": {"r2SCAN": 0.9}, "counts_as_the_interface": false, "energy_eV": {"r2SCAN": 3.12}, "raises_the_upper_ends_levels_against_the_lowers_by_eV": {"r2SCAN": -0.18}}, {"relaxed_in": "r2SCAN", "place": "the interior of SiO₂", "sort": "as an interstitial", "height_over_the_boundary_A": 6.0, "neighbours": "1 O at 1.32 Å and 1 Si at 1.98 Å", "largest_move_of_another_atom_A": 1.0, "moment_muB": {"r2SCAN": 0.9}, "counts_as_the_interface": false, "energy_eV": {"r2SCAN": 3.14}, "raises_the_upper_ends_levels_against_the_lowers_by_eV": {"r2SCAN": -0.45}}, {"relaxed_in": "r2SCAN", "place": "the interior of SiO₂", "sort": "in place of Si", "height_over_the_boundary_A": 6.0, "neighbours": "4 O at 1.42 to 1.48 Å", "replaces_atom": 89, "moment_muB": {"r2SCAN": 0.6}, "counts_as_the_interface": false, "energy_eV": {"r2SCAN": 3.16}, "raises_the_upper_ends_levels_against_the_lowers_by_eV": {"r2SCAN": 2.44}}, {"relaxed_in": "r2SCAN", "place": "the interior of SiO₂", "sort": "in place of Si", "height_over_the_boundary_A": 6.7, "neighbours": "4 O at 1.44 to 1.48 Å", "replaces_atom": 99, "moment_muB": {"r2SCAN": 0.6}, "counts_as_the_interface": false, "energy_eV": {"r2SCAN": 3.19}, "raises_the_upper_ends_levels_against_the_lowers_by_eV": {"r2SCAN": 2.69}}], "change_in_an_electrons_potential_energy": {"about": "In r²SCAN, with the dopant on that lowest site: the median over the other atoms in slices of 4 Å, against the deep atoms of Si.", "height_over_the_boundary_A": [-29, -26, -22, -18, -14, -11, -6, -2, 2, 6, 10, 13], "eV": [-0.01, -0.01, -0.01, 0.02, 0.05, 0.08, 0.16, 0.19, 0.34, 0.35, 0.35, 0.35]}, "why_null": ["For r²SCAN's segregation energy from SiO₂, HSE06's segregation energy from SiO₂, r²SCAN's partition energy, HSE06's partition energy and the lower density's energy from SiO₂: inside SiO₂ the dopant trades charge with Si, so that its energy there is largely that of charging the slab, and depends on its depth."], "structures": {"about": "Cartesian positions in Å, both relaxed in r²SCAN. The doped one has the lowest site at the interface, and began from PET-MAD's relaxed structure. Atoms count from 1.", "cell": [[7.6995, 0.0, 0.0], [-3.8497, 6.668, 0.0], [0.0, 0.0, 59.3645]], "boundary_z": 37.83, "held_atoms": [73, 74, 75, 76, 77, 78, 79, 80, 81, 82, 83, 84, 85, 87, 95, 97, 102, 103, 104, 105, 106, 133, 135, 136, 137], "clean": ["Si -0.003 0.026 36.989", "Si 1.909 3.301 36.971", "Si -1.857 3.451 37.050", "Si -0.095 6.568 37.022", "Si 0.038 4.425 36.076", "Si 3.847 4.451 36.265", "Si 5.708 1.147 36.424", "Si 1.915 1.099 36.168", "Si 0.008 4.441 33.764", "Si 3.843 4.448 33.896", "Si 5.740 1.131 33.997", "Si 1.921 1.112 33.829", "Si 3.852 2.231 33.096", "Si 1.938 5.596 33.103", "Si -1.942 5.554 33.063", "Si -0.036 2.196 33.088", "Si 3.852 2.227 30.738", "Si 1.931 5.580 30.741", "Si -1.939 5.557 30.711", "Si -0.023 2.209 30.729", "Si 7.694 0.002 29.917", "Si 1.913 3.341 29.978", "Si 5.767 3.334 29.932", "Si 3.845 0.005 29.950", "Si 7.693 0.003 27.568", "Si 1.916 3.339 27.609", "Si 5.768 3.335 27.578", "Si 3.845 0.004 27.591", "Si -0.004 4.449 26.805", "Si 3.838 4.444 26.799", "Si 5.766 1.114 26.792", "Si 1.921 1.120 26.804", "Si -0.004 4.448 24.446", "Si 3.841 4.445 24.442", "Si 5.767 1.114 24.437", "Si 1.921 1.117 24.445", "Si 3.843 2.225 23.651", "Si 1.918 5.559 23.653", "Si -1.931 5.560 23.663", "Si -0.005 2.226 23.657", "Si 3.845 2.225 21.294", "Si 1.920 5.558 21.296", "Si -1.930 5.559 21.303", "Si -0.004 2.225 21.299", "Si -0.004 0.002 20.513", "Si 1.919 3.336 20.510", "Si -1.929 3.337 20.513", "Si 3.844 0.002 20.512", "Si -0.003 0.002 18.155", "Si 1.921 3.336 18.153", "Si -1.928 3.336 18.155", "Si 3.845 0.001 18.154", "Si -0.004 4.447 17.367", "Si 3.846 4.447 17.368", "Si 5.771 1.113 17.369", "Si 1.921 1.113 17.367", "Si -0.003 4.447 15.009", "Si 3.847 4.447 15.010", "Si 5.772 1.113 15.011", "Si 1.922 1.113 15.010", "Si 3.847 2.224 14.224", "Si 1.922 5.558 14.224", "Si -1.928 5.558 14.223", "Si -0.003 2.224 14.224", "Si 3.848 2.223 11.867", "Si 1.923 5.558 11.867", "Si -1.927 5.557 11.866", "Si -0.002 2.223 11.867", "Si 7.698 0.001 11.080", "Si 1.923 3.335 11.080", "Si 5.773 3.335 11.080", "Si 3.848 0.001 11.080", "Si 0.000 0.000 8.728", "Si 1.925 3.334 8.728", "Si -1.925 3.334 8.728", "Si 3.850 0.000 8.728", "Si 0.000 4.445 7.942", "Si 3.850 4.445 7.942", "Si 5.775 1.111 7.942", "Si 1.925 1.111 7.942", "H 0.000 4.445 6.457", "H 3.850 4.445 6.457", "H 5.775 1.111 6.457", "H 1.925 1.111 6.457", "Si 2.287 1.168 51.659", "Si 2.491 3.436 44.731", "Si 1.581 5.508 50.801", "Si 3.311 1.171 46.487", "Si -0.495 3.458 43.922", "Si 3.984 6.159 40.111", "Si -1.504 6.296 43.937", "Si 6.313 1.844 46.240", "Si -1.431 3.344 48.886", "Si 3.271 2.044 42.216", "Si -0.104 3.111 51.699", "Si 1.782 3.826 40.104", "Si 3.868 3.603 50.452", "Si -0.815 6.386 49.168", "Si 3.232 6.323 44.504", "Si -0.975 5.029 39.561", "Si 6.200 1.301 42.102", "H -1.187 3.105 52.683", "H 4.755 4.374 51.335", "H 2.774 0.407 52.812", "H 2.295 6.449 51.670", "O 2.065 0.166 50.391", "O 0.715 6.342 49.714", "O -0.356 0.714 45.705", "O -2.202 5.630 40.468", "O 1.002 3.012 44.299", "O 2.234 2.674 41.144", "O 4.702 1.626 41.550", "O -0.373 6.230 38.627", "O 2.866 2.672 46.100", "O 1.775 3.212 38.610", "O 2.524 5.002 45.069", "O -0.909 2.472 47.642", "O 3.476 3.057 43.483", "O 0.186 0.079 38.617", "O 0.293 4.436 40.406", "O 2.616 4.533 50.013", "O 2.847 0.781 47.976", "O -1.190 4.918 48.621", "O -3.062 5.897 43.852", "O -1.621 3.825 38.657", "O -0.893 2.714 42.561", "O -0.567 5.029 43.649", "O 2.921 4.956 40.202", "O 2.675 0.153 45.421", "O 4.912 1.086 46.415", "O 6.100 0.307 43.385", "O -1.481 3.035 45.142", "O 0.621 4.569 51.729", "O 2.603 0.710 42.792", "O 3.382 2.294 51.261", "O 0.907 1.902 52.067", "O -0.637 2.844 50.195", "O 4.677 3.134 49.123", "O 7.243 0.670 41.044"], "doped": ["Si 0.033 0.016 37.030", "Si 1.715 3.418 36.966", "Si -1.659 3.524 37.044", "Si -0.060 6.363 37.011", "B 0.033 4.430 36.210", "Si 3.863 4.414 36.341", "Si 5.725 1.142 36.463", "Si 1.967 1.120 36.248", "Si 0.020 4.438 34.184", "Si 3.859 4.457 34.000", "Si 5.769 1.120 34.084", "Si 1.926 1.103 33.933", "Si 3.867 2.229 33.203", "Si 1.901 5.559 33.263", "Si -1.874 5.521 33.226", "Si -0.016 2.254 33.247", "Si 3.868 2.224 30.857", "Si 1.926 5.562 30.905", "Si -1.902 5.542 30.877", "Si -0.004 2.229 30.893", "Si 7.711 -0.002 30.117", "Si 1.928 3.339 30.107", "Si 5.788 3.333 30.065", "Si 3.862 -0.003 30.083", "Si 7.710 -0.001 27.755", "Si 1.932 3.336 27.746", "Si 5.787 3.333 27.717", "Si 3.862 -0.001 27.730", "Si 0.013 4.445 26.943", "Si 3.857 4.447 26.954", "Si 5.790 1.107 26.947", "Si 1.933 1.112 26.959", "Si 0.012 4.445 24.589", "Si 3.857 4.447 24.597", "Si 5.787 1.109 24.592", "Si 1.933 1.112 24.601", "Si 3.859 2.222 23.814", "Si 1.935 5.556 23.803", "Si -1.916 5.558 23.812", "Si 0.011 2.222 23.806", "Si 3.858 2.223 21.456", "Si 1.934 5.556 21.448", "Si -1.917 5.557 21.454", "Si 0.009 2.222 21.451", "Si 0.009 0.000 20.664", "Si 1.934 3.333 20.665", "Si -1.917 3.334 20.669", "Si 3.857 0.001 20.667", "Si 0.007 0.000 18.309", "Si 1.932 3.334 18.309", "Si -1.919 3.334 18.311", "Si 3.856 0.001 18.311", "Si 0.006 4.446 17.525", "Si 3.856 4.445 17.524", "Si 5.780 1.112 17.525", "Si 1.931 1.112 17.523", "Si 0.004 4.446 15.169", "Si 3.854 4.445 15.168", "Si 5.779 1.112 15.168", "Si 1.929 1.112 15.167", "Si 3.854 2.223 14.382", "Si 1.929 5.557 14.383", "Si -1.921 5.557 14.382", "Si 0.004 2.223 14.382", "Si 3.852 2.223 12.026", "Si 1.927 5.557 12.027", "Si -1.922 5.557 12.026", "Si 0.002 2.223 12.027", "Si 7.701 0.000 11.241", "Si 1.927 3.334 11.241", "Si 5.776 3.334 11.241", "Si 3.852 0.000 11.241", "Si 0.000 0.000 8.890", "Si 1.925 3.334 8.890", "Si -1.925 3.334 8.890", "Si 3.850 0.000 8.890", "Si 0.000 4.445 8.104", "Si 3.850 4.445 8.104", "Si 5.775 1.111 8.104", "Si 1.925 1.111 8.104", "H 0.000 4.445 6.619", "H 3.850 4.445 6.619", "H 5.775 1.111 6.619", "H 1.925 1.111 6.619", "Si 2.287 1.168 51.659", "Si 2.483 3.424 44.720", "Si 1.581 5.508 50.801", "Si 3.307 1.157 46.484", "Si -0.507 3.448 43.920", "Si 3.992 6.139 40.139", "Si -1.515 6.284 43.941", "Si 6.309 1.835 46.245", "Si -1.432 3.343 48.886", "Si 3.261 2.028 42.206", "Si -0.104 3.111 51.699", "Si 1.766 3.829 40.121", "Si 3.868 3.603 50.452", "Si -0.815 6.385 49.168", "Si 3.223 6.311 44.517", "Si -0.948 5.014 39.604", "Si 6.187 1.279 42.118", "H -1.187 3.105 52.683", "H 4.755 4.374 51.335", "H 2.774 0.407 52.812", "H 2.295 6.449 51.670", "O 2.065 0.166 50.391", "O 0.714 6.342 49.714", "O -0.359 0.702 45.717", "O -2.192 5.615 40.486", "O 0.992 3.004 44.291", "O 2.236 2.642 41.114", "O 4.692 1.595 41.553", "O -0.336 6.185 38.640", "O 2.862 2.653 46.083", "O 1.659 3.283 38.607", "O 2.519 4.987 45.078", "O -0.912 2.468 47.644", "O 3.461 3.057 43.462", "O 0.193 0.089 38.656", "O 0.301 4.457 40.498", "O 2.615 4.533 50.013", "O 2.842 0.779 47.976", "O -1.190 4.916 48.621", "O -3.074 5.888 43.858", "O -1.558 3.807 38.680", "O -0.913 2.698 42.565", "O -0.583 5.017 43.643", "O 2.939 4.928 40.202", "O 2.674 0.129 45.427", "O 4.909 1.076 46.420", "O 6.080 0.298 43.409", "O -1.486 3.024 45.145", "O 0.621 4.569 51.729", "O 2.585 0.705 42.801", "O 3.382 2.294 51.261", "O 0.907 1.902 52.067", "O -0.637 2.844 50.195", "O 4.676 3.134 49.123", "O 7.240 0.636 41.081"]}, "notes_on_the_results": {"warnings": ["The doped cell has a partly filled band. So its step includes the band bending in Si by any carriers that balance the dopant's charge, and isn't a change in the band offset."]}, "run_times": ["r²SCAN relaxation in our DFT code, 41 runs (139 to 140 atoms): 63 to 822 s each on 16 vCPUs (AMD EPYC).", "search of the dopant's sites with the learned potential PET-MAD (139 atoms): 576 s on 16 vCPUs (Intel Xeon).", "r²SCAN single point in our DFT code, 24 runs (2 to 139 atoms): 4 to 273 s each on 16 vCPUs (AMD EPYC).", "run in our DFT code that needed a larger machine, 4 runs (139 to 140 atoms): 478 to 829 s each on 16 vCPUs (AMD EPYC).", "r²SCAN single point in our DFT code, 4 runs (139 to 140 atoms): 328 to 719 s each on 60 vCPUs (Intel Xeon).", "HSE06 single point in our DFT code, 8 runs (139 atoms): 75 to 222 s each on 16 vCPUs (AMD EPYC).", "r²SCAN relaxation in our DFT code, 3 runs (556 atoms): 221 to 1,589 s each on 32 vCPUs (AMD EPYC).", "r²SCAN single point in our DFT code, 3 runs (556 atoms): 184 to 595 s each on 32 vCPUs (AMD EPYC).", "r²SCAN band edges of a bulk crystal in our DFT code, 2 runs (2 atoms): 4 to 5 s each on 16 vCPUs (AMD EPYC).", "HSE06 band edges of a bulk crystal in our DFT code (2 atoms): 6 s on 16 vCPUs (AMD EPYC)."]}